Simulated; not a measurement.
{"formula": "InHf3N2", "space_group": "P6_3/mmc", "property": "vacancy", "of": {"defect": "N vacancy", "charge": 0}, "method": {"name": "r²SCAN supercell, relaxed in a fixed cell", "program": "dft", "known_error": "In 25 pure metals the vacancy's energy was 0.3 eV from the measured one on average and up to 1.1 eV off; no alloy or metallic compound was checked, and of magnetic compounds only two oxides, whose O vacancies were 0.3 and 0.9 eV too high."}, "notes": ["It is in a supercell of 108 atoms that repeats every 9.6 Å.", "Its cell was run without spin, so no moment was looked for.", "In the compound the chemical potential of N is at most its element's, and wherever it is lower, the vacancy costs less by as much.", "The values leave out spin–orbit coupling."], "values": {"formation_energy_with_its_atom_put_in_its_element_eV": 3.73, "the_same_with_no_atom_moved_eV": 3.95, "element_as": "N₂ molecules", "change_of_net_moment_muB": null}, "structure": {"cell": {"a": 3.201, "c": 20.257}, "sites": [["In", "2b", 0, 0, 0.25], ["Hf", "2a", 0, 0, 0], ["Hf", "4f", "1/3", "2/3", 0.1287], ["N", "4f", "1/3", "2/3", 0.5632]], "relaxed_in": "r²SCAN", "starting_structure": "a calculated one from the Open Quantum Materials Database"}, "ground_state": {"method": "r²SCAN", "program": "dft", "energy_above_hull_meV_per_atom": 27, "magnetic_order": "none"}, "notes_on_the_results": {"notes": ["Relaxing moves the nearest atoms: 6 Hf by 0.03 Å outwards on average.", "A learned potential (PET-OMat) gave DFT its first guess, and found no other low minimum by pushing the atoms around this vacancy."]}, "run_times": {"this_property": ["The learned potential PET-OMat, relaxations of a supercell with a vacancy (107 atoms, 1 defect position): 66 s on 16 vCPUs (AMD EPYC).", "r²SCAN relaxation in a fixed cell, 2 runs (18 k-points): 1.8 min (108 atoms, 5 steps) and 2.5 min (107 atoms, 6 steps) on 16 vCPUs.", "r²SCAN single point, 2 runs (12 atoms): 7 s (162 k-points) and 32 s (972 k-points) on 4 vCPUs (Intel Xeon).", "r²SCAN single point, 2 runs (107 atoms): 90 s (18 k-points) and 3.0 min (108 k-points) on 16 vCPUs (Intel Xeon).", "Together these used 2.7 vCPU-hours.", "Its runs, timed or not, include those on the perfect crystal, but not any shared ones behind its element's energy."]}}